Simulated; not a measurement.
{"formula": "MgBi2", "space_group": "C2/m", "property": "electric field gradients and quadrupole couplings", "method": {"name": "r²SCAN+rVV10", "program": "dft", "known_error": "In our tests on 74 crystals, 83 quadrupole couplings of various elements lay typically 10% from the measured ones, and within 25% four times in five, though small ones can be far off."}, "notes": ["The gradients are for atoms at rest. Vzz is the tensor's principal value of largest size. A coupling is the size of eQVzz/h, for the isotope's tabulated quadrupole moment Q (Stone, IAEA, INDC(NDS)-0833, 2021, and for Bi arXiv:2503.19488). A site's number counts its element's sites in the structure's order. The gradients are calculated with harder PAW data than usual, which can change the gradients at elements other than Bi by about a tenth.", "Spin–orbit coupling is left out, which can move the gradients at and beside Bi. In our tests it moved some heavy elements' by next to nothing, and Bi's in Bi₂Se₃ by over half."], "caution": "Some of these results are doubtful; see the notes after them.", "structure": {"cell": {"a": 12.838, "b": 3.385, "c": 8.122, "beta": 99.77}, "sites": [["Mg", "4i", 0.1334, 0, 0.0068], ["Bi", "4i", 0.2502, 0, 0.7058], ["Bi", "4i", 0.4968, 0, 0.7171]], "relaxed_in": "r²SCAN+rVV10", "starting_structure": "a calculated one from the Materials Project"}, "values": {"sites": {"Mg": {"Vzz_1e21_V_per_m2": -0.76, "asymmetry": 0.25, "isotope": "25Mg", "quadrupole_coupling_size_MHz": 3.64, "highest_NQR_line_MHz": 1.08}, "Bi1": {"Vzz_1e21_V_per_m2": -49.9, "asymmetry": 0.03, "Vzz_axis": "at 43° to its shortest bond (to Mg)", "isotope": "209Bi", "quadrupole_coupling_size_MHz": 509, "highest_NQR_line_MHz": 84.8}, "Bi2": {"Vzz_1e21_V_per_m2": -33.9, "asymmetry": 0.02, "Vzz_axis": "at 66° to its shortest bond (to Bi)", "isotope": "209Bi", "quadrupole_coupling_size_MHz": 346, "highest_NQR_line_MHz": 57.7}}}, "ground_state": {"method": "r²SCAN+rVV10", "program": "dft", "energy_above_hull_meV_per_atom": 110, "magnetic_order": "none"}, "notes_on_the_results": {"notes": ["By Löwdin's projections, Bi1's p orbital along the axis of Vzz holds 1.43 electrons, and the two across it 1.07 each on average; Bi2's p orbital along the axis of Vzz holds 1.33 electrons, and the two across it 1.08 each on average. These counts move charge from anions to cations, so they compare only between sites with like neighbours, and to about 0.03 electron. In our tests such counts followed large changes of a gradient, but not always those of about 10%.", "At Mg, a coarser mesh of k-points may change the gradient by up to a quarter, or by 0.04 × 10²¹ V/m² where it is small.", "The remaining notes are on the crystal's structure and ground state.", "The crystal's relaxation moved far from the starting structure.", "The crystal's strongest bonds, judged by their lengths, formed layers before its relaxation, and now form a three-dimensional network."]}, "run_times": {"this_property": ["r²SCAN+rVV10 single point with electric field gradients, 2 runs (6 atoms, 800 eV cutoff): 41 s (1,152 k-points) and 96 s (2,400 k-points) on 16 vCPUs (Intel Xeon).", "r²SCAN+rVV10 single point (6 atoms, 540 k-points): 16 s on 16 vCPUs (Intel Xeon).", "Together these used 41 vCPU-minutes."]}}